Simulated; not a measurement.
{"material": "amorphous Sb₄₄Se₅₆", "family": "selector and phase-change alloys", "design": {"base": "Se", "second": "Sb", "second_percent": 44, "third": null, "third_percent": 0, "fourth": null, "fourth_percent": 0}, "nominal_atomic_percent": {"Sb": 44.0, "Se": 56.0}, "method": "One cell of this glass, which learned potentials quenched from the melt and DFT then relaxed. One cell's values scatter about the glass's. The melts were cooled under a load, which was chosen to bring six trial glasses near their measured densities. So fast a quench leaves more disorder than a real glass has, and the composition may really crystallise or unmix. VASP then calculated the cells in r²SCAN+rVV10 at one k-point, without spin. A cell counts as relaxed if no force is over 0.15 eV/Å. A learned potential proposes how the ions follow a strain or a field, and directions in which it slides are pinned. That can leave one cell's modulus a fifth too high. The moduli are Voigt's averages, an upper bound. Neighbours are counted within 0.4 Å of the sum of their covalent radii but not across four-membered rings, and their means are over the atoms. The mean bond length averages each kind of bond's median. The formation energy is from the elements' crystals and molecules, whose runs had their own cutoff and k-meshes, with no correction. The electrons' responses are plain r²SCAN's. The spectrum is of independent electrons on a finer mesh, with the empty bands raised by HSE06's shift. Tauc's line is fitted where α is 100,000 to 400,000 per cm. The index is at 1550 nm, from that spectrum alone. The index leaves out the defects' absorption, below the Tauc gap or under 0.25 eV in r²SCAN. A nearly gapless cell's index can be a fifth from the others'.", "check_against_measurements": {"summary": "Against measurements on chalcogenide films and glasses, this method's mean error, and its root-mean-square error in a change, were: density 3% low and 4% (32 cases, and 1 with no value); Young's modulus 14% low and 20% (32 cases); index 7% high and 11% (18 cases); dielectric constant κ 4% high and 24% (8 cases, and 2 with no value); Tauc gap 22% low and 29% (27 cases). Over amorphous materials of all sorts, they were 1% high and 2% for 50 bond lengths, and 1% high and 13% for 53 coordination numbers. Between like materials the Tauc gap did no better than predicting no change. There were too few cases to judge dielectric constant κ. No formation energy or thermal conductivity was compared.", "properties": {"density": {"bar": "met", "least_change_taken_as_resolved": "10%"}, "Young's modulus": {"bar": "missed, with an error in a change of 20%, against a bar of 13% and 44% for predicting no change", "least_change_taken_as_resolved": "22%"}, "refractive index": {"bar": "missed, with an error in a change of 11%, against a bar of 3.5% and 22% for predicting no change", "least_change_taken_as_resolved": "13%"}, "mean bond length": {"bar": "missed, with an error in a change of 2.7% among films, against a bar of 2% and 22% for predicting no change", "least_change_taken_as_resolved": "4%"}, "mean coordination number": {"bar": "missed, with an error in a change of 13% (15% among films), against a bar of 10% and 69% for predicting no change", "least_change_taken_as_resolved": "17%"}}, "failed": {"Tauc gap, between like materials": "an error in a change of 29%, against a bar of 9% and 24% for predicting no change"}}, "atoms_in_the_cell": {"Sb": 44, "Se": 56}, "density_g_per_cm3": 5.268, "youngs_modulus_gpa": 19.941, "mean_coordination": 2.62, "mean_bond_length_angstrom": 2.665, "formation_energy_ev_per_atom": -0.164, "static_dielectric_constant": 26.855, "refractive_index": 3.45, "tauc_gap_ev": 1.258, "bulk_modulus_gpa": 17.16, "shear_modulus_gpa": 7.632, "electronic_dielectric_constant": 10.968, "hse06_gap_between_levels_at_gamma_ev": 1.334, "failures": [], "structure_from_the_learned_potential": {"cubic_cell_side_angstrom": 14.451, "positions_angstrom": {"Sb": [[9.526, 6.829, 2.197], [2.204, 0.502, 9.754], [5.999, 0.882, 0.743], [8.964, 12.383, 1.68], [8.437, 7.218, 9.527], [12.799, 4.204, 0.751], [8.557, 10.321, 6.892], [3.104, 2.332, 0.017], [14.118, 13.152, 12.794], [1.961, 9.897, 11.96], [4.741, 5.458, 2.82], [3.966, 4.735, 11.635], [12.166, 14.131, 4.623], [10.322, 0.199, 0.517], [0.718, 6.271, 13.057], [2.71, 13.517, 1.769], [6.264, 9.094, 1.004], [1.645, 7.292, 4.966], [13.092, 4.301, 7.184], [7.851, 3.376, 9.806], [4.997, 1.383, 10.09], [12.088, 8.239, 13.675], [13.585, 7.061, 9.323], [5.746, 9.754, 4.794], [12.098, 10.482, 8.336], [0.9, 3.585, 3.587], [11.194, 1.739, 12.478], [5.892, 10.205, 11.576], [8.561, 4.446, 7.186], [2.178, 2.44, 7.537], [2.672, 7.322, 2.243], [5.139, 12.301, 7.998], [8.354, 13.152, 11.922], [7.866, 5.559, 13.023], [6.635, 1.557, 4.577], [9.285, 9.497, 11.148], [0.463, 11.375, 5.535], [11.527, 8.244, 4.586], [5.167, 6.435, 6.496], [13.243, 11.364, 1.585], [13.267, 0.877, 8.998], [3.146, 0.166, 5.858], [9.189, 0.395, 7.309], [9.974, 2.186, 2.628]], "Se": [[7.958, 0.867, 13.426], [12.189, 11.625, 13.628], [0.778, 5.343, 8.213], [5.779, 3.444, 12.861], [5.709, 0.408, 7.73], [1.061, 13.692, 4.328], [12.296, 3.149, 9.55], [7.476, 2.959, 2.544], [14.213, 9.003, 7.714], [6.432, 6.856, 11.199], [0.757, 9.771, 3.64], [2.545, 12.828, 8.122], [4.427, 3.849, 9.23], [14.048, 5.679, 4.459], [12.632, 5.929, 12.471], [10.578, 8.569, 7.18], [9.62, 14.017, 4.226], [4.259, 9.729, 2.637], [9.464, 9.26, 3.416], [12.321, 11.532, 4.984], [5.251, 12.319, 5.372], [6.485, 6.813, 4.255], [1.674, 4.759, 1.358], [12.94, 2.773, 2.986], [14.214, 2.061, 6.41], [3.833, 9.815, 10.077], [12.715, 13.906, 1.914], [5.876, 12.841, 11.222], [11.616, 13.911, 7.552], [2.048, 2.93, 12.138], [3.9, 8.85, 6.322], [10.193, 4.032, 0.595], [5.706, 6.639, 0.453], [10.409, 5.873, 4.481], [6.843, 8.82, 8.093], [13.444, 2.225, 13.525], [0.322, 8.463, 14.323], [3.939, 14.227, 13.794], [9.203, 11.608, 8.978], [1.225, 11.714, 0.473], [6.607, 13.328, 2.264], [4.609, 10.276, 13.821], [12.056, 7.234, 1.662], [1.348, 7.542, 10.725], [6.268, 3.541, 6.324], [0.425, 11.648, 10.78], [9.643, 4.717, 11.16], [9.13, 1.134, 9.83], [12.052, 14.058, 11.139], [9.27, 7.853, 13.444], [11.887, 9.383, 10.701], [3.255, 5.048, 5.374], [1.199, 1.107, 1.332], [4.199, 1.652, 3.708], [10.075, 2.608, 6.197], [8.359, 11.339, 13.788]]}}, "structure_relaxed_by_dft": {"cubic_cell_side_angstrom": 14.554, "positions_angstrom": {"Sb": [[9.762, 6.869, 2.21], [2.192, 0.414, 9.851], [5.863, 1.15, 0.712], [8.772, 12.615, 1.808], [8.687, 7.496, 9.561], [12.856, 4.075, 0.704], [8.744, 10.601, 7.127], [3.003, 2.515, 14.401], [13.884, 13.209, 12.67], [1.888, 10.056, 11.925], [4.836, 5.459, 2.879], [3.799, 4.69, 11.525], [12.149, 14.238, 4.692], [10.325, 0.08, 0.462], [0.894, 6.533, 13.12], [2.59, 13.796, 1.925], [6.412, 9.054, 0.913], [1.823, 7.478, 5.066], [13.364, 4.835, 6.59], [7.987, 3.656, 9.96], [4.981, 1.28, 10.195], [12.308, 8.216, 13.905], [13.393, 6.778, 8.781], [6.081, 9.656, 4.869], [12.516, 10.563, 8.735], [0.898, 3.518, 3.521], [11.356, 1.934, 11.962], [5.881, 10.219, 11.642], [8.555, 4.573, 7.19], [2.058, 2.203, 7.503], [2.807, 7.41, 2.307], [5.214, 12.32, 8.169], [8.157, 13.367, 12.117], [8.218, 5.607, 12.944], [6.602, 1.423, 4.462], [9.511, 9.729, 11.274], [0.431, 11.48, 5.628], [11.638, 8.42, 4.691], [5.26, 6.326, 6.565], [13.359, 11.548, 1.639], [13.346, 0.517, 8.949], [3.248, 14.548, 5.891], [9.181, 0.762, 7.224], [10.03, 2.116, 2.544]], "Se": [[7.938, 0.989, 13.635], [12.237, 11.54, 13.805], [0.831, 5.234, 8.17], [5.495, 3.425, 12.939], [5.669, 0.353, 7.816], [1.053, 13.794, 4.396], [12.699, 2.816, 9.886], [7.537, 2.944, 2.543], [14.373, 9.018, 7.734], [6.68, 6.835, 11.133], [0.947, 9.883, 3.76], [2.585, 12.889, 8.179], [4.499, 3.693, 9.229], [14.285, 5.94, 4.366], [12.919, 5.93, 12.676], [10.74, 8.876, 7.275], [9.568, 14.137, 4.379], [4.575, 9.739, 2.706], [9.695, 9.388, 3.262], [12.419, 11.653, 5.025], [5.484, 12.209, 5.559], [6.635, 6.7, 4.352], [1.613, 4.989, 1.487], [12.92, 2.942, 3.149], [14.219, 1.579, 6.694], [3.849, 9.963, 10.081], [12.674, 14.054, 1.978], [5.671, 12.887, 11.481], [11.354, 13.932, 7.55], [1.787, 3.021, 12.104], [4.124, 8.794, 6.318], [10.245, 4.034, 0.621], [6.086, 6.495, 0.671], [10.505, 6.088, 4.669], [7.009, 8.975, 8.157], [13.296, 1.924, 13.715], [0.403, 8.707, 14.424], [3.786, 14.514, 13.932], [9.342, 11.685, 9.399], [1.147, 12.064, 0.538], [6.429, 13.664, 2.272], [4.513, 9.714, 13.777], [12.327, 7.146, 1.756], [1.233, 7.793, 10.858], [6.385, 3.381, 6.383], [0.201, 11.717, 10.633], [10.033, 4.96, 11.074], [8.998, 1.282, 9.854], [11.75, 13.922, 11.258], [9.421, 7.804, 13.671], [12.02, 9.093, 10.809], [3.324, 5.071, 5.426], [1.111, 1.349, 1.46], [4.146, 1.705, 3.688], [10.374, 2.92, 6.444], [8.221, 11.537, 13.968]]}}, "run_times": ["melt and quench on a learned NEP in LAMMPS, and an anneal on PET-MAD-S 1.6, 6 runs (100 atoms): 1,279 to 1,336 s each on 4 vCPUs (Intel Xeon).", "r²SCAN+rVV10 relaxation in VASP, 6 runs (100 atoms): 529 to 1,456 s each on 16 vCPUs (AMD EPYC, Intel Xeon).", "r²SCAN response to a field in VASP, 4 runs (100 atoms): 1,819 to 2,669 s each on 16 vCPUs (AMD EPYC, Intel Xeon).", "r²SCAN+rVV10 force constants in VASP, 4 runs (100 atoms): 430 to 772 s each on 16 vCPUs (AMD EPYC, Intel Xeon).", "r²SCAN+rVV10 elastic constants in VASP, 6 runs (100 atoms): 702 to 1,080 s each on 16 vCPUs (AMD EPYC, Intel Xeon).", "HSE06 levels in VASP, 4 runs (100 atoms): 176 to 412 s each on 16 vCPUs (AMD EPYC, Intel Xeon).", "r²SCAN optical spectrum in VASP, 4 runs (100 atoms): 327 to 624 s each on 16 vCPUs (AMD EPYC, Intel Xeon)."]}